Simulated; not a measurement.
{"formula": "Li2BaSiSe4", "space_group": "I-42m", "property": "electric field gradients and quadrupole couplings", "method": {"name": "r²SCAN+rVV10", "program": "dft", "known_error": "In our tests on 74 crystals, 83 quadrupole couplings of various elements lay typically 10% from the measured ones, and within 25% four times in five, though small ones can be far off."}, "notes": ["The gradients are for atoms at rest. Vzz is the tensor's principal value of largest size. A coupling is the size of eQVzz/h, for the isotope's tabulated quadrupole moment Q (Stone, IAEA, INDC(NDS)-0833, 2021).", "The remaining notes are on the crystal's structure and ground state.", "The gap in r²SCAN+rVV10 is typically 20 to 30% too narrow, by our tests."], "values": {"sites": {"Li": {"Vzz_1e21_V_per_m2": 0.157, "asymmetry": 0.0, "Vzz_axis": "along c", "isotope": "7Li", "quadrupole_coupling_size_MHz": 0.152, "highest_NQR_line_MHz": 0.076}, "Ba": {"Vzz_1e21_V_per_m2": -2.11, "asymmetry": 0.0, "isotope": "137Ba", "quadrupole_coupling_size_MHz": 12.0, "highest_NQR_line_MHz": 6.02}, "Si": {"Vzz_1e21_V_per_m2": 0.166, "asymmetry": 0.0}, "Se": {"Vzz_1e21_V_per_m2": 26.1, "asymmetry": 0.04}}}, "structure": {"cell": {"a": 6.92, "c": 8.296}, "sites": [["Li", "4d", 0, 0.5, 0.25], ["Ba", "2a", 0, 0, 0], ["Si", "2b", 0, 0, 0.5], ["Se", "8i", 0.1905, 0.1905, 0.3426]], "relaxed_in": "r²SCAN+rVV10", "starting_structure": "a calculated one, made by putting other elements into a structure from the Materials Project or the Crystallography Open Database and relaxing it with the learned potential PET-OMat"}, "ground_state": {"method": "r²SCAN+rVV10", "program": "dft", "energy_above_hull_meV_per_atom": 0, "magnetic_order": "none"}, "run_times": {"this_property": ["r²SCAN+rVV10 single point with electric field gradients (8 atoms, 192 k-points): 19 s on 4 vCPUs (Intel Xeon)."]}}